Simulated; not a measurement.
{"formula": "HoRh6Ge4", "space_group": "P-6m2", "property": "optical response and colour of a metal", "method": {"name": "r²SCAN", "program": "our DFT code", "known_error": "In our tests on 21 metals, its reflectance near 633 nm missed the measured one by 4 percentage points in the median, but by 19 to 28 in copper, TiN and AuAl₂, and in an earlier test by 38 in VN."}, "notes": ["The spectrum is that of independent particles, without local fields or spin–orbit coupling. The free electrons' damping isn't calculated, but taken as 0.1 eV. The transitions between bands are smeared by 0.1 eV, and their lifetimes, which would smooth peaks and dips, are left out.", "A reflectance is a flat surface's at normal incidence, and the colour is that of its mirror reflection in daylight. They and ε are means over polarisations. The film is free-standing and has that mean ε, and the sunlight is AM1.5G. The sphere is far smaller than the wavelength, and a value for a range is a mean over photon energy.", "The 4f electrons of Ho are held in the core, so every transition from or to them is missing.", "The lowest plasmon is taken as the first energy at which ε₁ rises through zero with an ε₂ under 2, or under 5 if that zero is sharp. The strongest peak of energy loss can lie far higher. Over 8 eV ε₁ often grazes zero, so the plasmon can be many eV wide, and another zero could have counted. Its energy hasn't been tested against measurement.", "The remaining notes are on the crystal's structure and ground state.", "Ho is calculated as trivalent, with its 4f electrons held in the core, so their moment and levels are left out. Its PAW file is pslibrary's, regenerated with an added f projector that was set by agreement with VASP."], "structure": {"cell": {"a": 7.151, "c": 3.801}, "sites": [["Ho", "1a", 0, 0, 0], ["Rh", "3j", 0.5333, 0.4667, 0], ["Rh", "3k", 0.1983, 0.8017, 0.5], ["Ge", "1c", "1/3", "2/3", 0], ["Ge", "3k", 0.8035, 0.1965, 0.5]], "relaxed_in": "r²SCAN", "starting_structure": "a calculated one from the Materials Project"}, "values": {"unscreened_plasma_energy_of_free_electrons_eV": 3.15, "least_unscreened_plasma_energy_over_polarisations_eV": 2.97, "polarisation_of_plasmon_and_onset": "along c", "lowest_plasmon_eV": 20.01, "interband_onset_eV": null, "reflectance_percent": {"450 nm": 51, "550 nm": 49, "633 nm": 55, "650 nm": 56}, "permittivity_at_633_nm": {"ε1": 0.51, "ε2": 21}, "interband_ε2": {"0.5 eV": 40, "0.75 eV": 42, "1 eV": 36, "1.25 eV": 32, "1.5 eV": 26, "2 eV": 20, "3 eV": 14, "5 eV": 9.9}, "colour_CIELAB": {"L*": 76, "a*": 3, "b*": 0, "C*": 3}, "sunlight_absorbed_by_an_opaque_piece_percent": 45, "daylight_through_a_10_nm_film_percent": 24, "width_of_hyperbolic_range_eV": 0.0, "absorption_of_a_small_sphere_in_water_um2_per_um3": {"400 to 700 nm": 14, "700 to 1350 nm": 4.5}, "mean_interband_ε2_from_800_to_2500_nm": 36}, "ground_state": {"method": "r²SCAN", "program": "our DFT code", "energy_above_hull_meV_per_atom": 0, "magnetic_order_without_4f_moments": "none"}, "notes_on_the_results": {"notes": ["The free electrons' plasma energy is 3.15 eV (3.0 across c and 3.5 along c). The plasmon is given for light polarised along c, where the crystal conducts best. That polarisation's ε₁ first rises through zero at 0.60 eV, but with an ε₂ of 15 that is too damped to count as a plasmon. The lowest zero that is sharp, or has little loss, is the plasmon at 20.01 eV.", "Up to 8 eV, the mean ε₂ of the transitions between bands has a local peak of 46 at 0.6 eV. For light polarised along c, the ε₂ of the transitions between bands is already over 1 at 0.3 eV, the lowest energy that is looked at, so no onset is given. A clear window, in which it stays under 1 just above the plasmon, is looked for only where the plasmon lies under 5 eV.", "At 633 nm, by axis, ε is −2.6 + 19i across c and 6.8 + 25i along c. Depending on the polarisation, it reflects 56% across c and 54% along c, a contrast of 2 points.", "The absorption of a small sphere of it in water has no strong, clear peak between 0.5 and 5 eV, but rises to 44 μm² per μm³ by 5 eV. The sphere's plasmon needs ε₁ near −3.5 and a small ε₂.", "From 4.96 eV to 5.97 eV, ε₁ is negative for one polarisation and positive for another, and that is the widest of several such stretches. But to count as hyperbolic it has to be larger in size than ε₂ in both, and no such range is 0.05 eV wide. Within that stretch it comes nearest at 5.20 eV, where ε is 1.5 + 9.0i across c and −2.5 + 9.5i along c."]}, "run_times": {"this_property": ["Our DFT code, r²SCAN single point with independent-particle optics (11 atoms, 432 k-points, 87 empty bands): 39 min on 4 vCPUs (AMD EPYC)."]}}